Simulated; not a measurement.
{"formula": "InSb2S4I", "space_group": "C2/m", "property": "orbital make-up of the electronic states", "method": {"name": "r²SCAN+rVV10, with Löwdin's projections of the states", "program": "our DFT code", "known_error": "In our tests on 61 crystals, our DFT code and VASP agreed within 0.05 eV on a centre and 1 point on a share nine times in ten, but another choice of orbitals often changes a share by 10 to 60% of itself, and typically moves a centre by 0.1 eV, or by 0.3 for an early metal's d and 0.7 for a metal's p."}, "notes": ["Our DFT code projects the states on free atoms' orbitals, made orthogonal by Löwdin's method, and our own script averages over energy, so counts and shares are approximate.", "A shell's centre is the mean energy of the middle 80% of its filled states, over all its element's atoms, and its marks are the means around their 10% and 90% points. Its count includes its share of the bonds, so a formally empty shell has one too.", "Energies are from the valence-band top, and states are counted down to −17 eV. A shell may have gaps between its marks, so its centre is a mean and needn't be a level. Weight in a distant band can pull a mark far out, and the centre too.", "The shares of the highest filled and the lowest empty state are means over any states that are degenerate with them. Those within 0.3 eV can differ, since a flatter band nearby can outweigh that state.", "The rest of the states lies in shells that aren't named, such as most elements' outer s, or in no orbital, as between the atoms.", "These states are calculated without spin–orbit coupling, which would split I 5p, In 5p and Sb 5p.", "The remaining notes are on the crystal's structure and ground state.", "Without spin–orbit coupling, a narrow gap in r²SCAN+rVV10 of a compound of Sb, Te, Hg or Tl can be too wide as well as too narrow.", "With spin–orbit coupling a gap in r²SCAN+rVV10 is usually too narrow, so it needn't be nearer the real one than the gap without."], "structure": {"cell": {"a": 12.59, "b": 3.851, "c": 9.307, "beta": 115.44}, "sites": [["In", "2a", 0, 0, 0], ["Sb", "4i", 0.217, 0, 0.7641], ["S", "4i", 0.1665, 0, 0.2903], ["S", "4i", 0.3781, 0, 0.0545], ["I", "2d", 0, 0.5, 0.5]], "relaxed_in": "r²SCAN+rVV10", "starting_structure": "a calculated one, made by putting other elements into a structure from the Materials Project or the Crystallography Open Database and relaxing it with the learned potential PET-OMat"}, "values": {"filled_shells": {"In 5s": {"electrons_per_atom": 0.9, "centre_eV": -6.75, "lower_mark_eV": -13.8, "upper_mark_eV": -4.0}, "In 5p": {"electrons_per_atom": 1.6, "centre_eV": null, "lower_mark_eV": null, "upper_mark_eV": -2.2}, "Sb 5s": {"electrons_per_atom": 1.9, "centre_eV": -8.28, "lower_mark_eV": -12.9, "upper_mark_eV": -1.4}, "Sb 5p": {"electrons_per_atom": 2.3, "centre_eV": null, "lower_mark_eV": null, "upper_mark_eV": -1.9}, "S 3p": {"electrons_per_atom": 4.6, "centre_eV": -3.06, "lower_mark_eV": null, "upper_mark_eV": -1.1}, "I 5p": {"electrons_per_atom": 5.4, "centre_eV": -1.36, "lower_mark_eV": -3.8, "upper_mark_eV": -0.3}}, "shares_within_0.3_eV_of_the_valence_band_top_percent": {"I 5p": 69, "S 3p": 20, "Sb 5s": 6, "Sb 5p": 3, "the rest": 2}, "shares_within_0.3_eV_of_the_conduction_band_bottom_percent": {"Sb 5p": 43, "S 3p": 21, "In 5s": 13, "In 5p": 3, "Sb 5s": 1, "I 5p": 1, "the rest": 18}, "shares_of_the_highest_filled_state_percent": {"I 5p": 90, "S 3p": 8, "Sb 5p": 2, "the rest": 1}, "shares_of_the_lowest_empty_state_percent": {"Sb 5p": 44, "S 3p": 18, "In 5s": 14, "In 5p": 2, "Sb 5s": 2, "I 5p": 1, "the rest": 19}}, "ground_state": {"method": "r²SCAN+rVV10", "program": "our DFT code", "energy_above_hull_meV_per_atom": 35, "magnetic_order": "none"}, "notes_on_the_results": {"notes": ["Part of In 5p lies far down, among the s bands, which pull its lower mark down to −14.0 eV, and can pull its centre too, which comes out at −7.24 eV, so neither is given as a value.", "Part of Sb 5p lies far down, among the s bands, which pull its lower mark down to −11.9 eV, and can pull its centre too, which comes out at −4.52 eV, so neither is given as a value.", "Part of S 3p lies far down, among the s bands, which pull its lower mark down to −6.2 eV, so that isn't given as a value."]}, "run_times": {"this_property": ["Our DFT code, r²SCAN+rVV10 single point with density of states (8 atoms, 7×7×7 k-mesh, 16×16×16 k-mesh for the density of states): 37 s on 16 vCPUs (AMD EPYC)."]}}